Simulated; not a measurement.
{"material": "I4/m Ti₄O₅(101) on Pnma Pt₃Ge₂(100)", "family": "joints between two conductors", "design": {"substrate": "Pt3Ge2", "film": "Ti4O5", "fit": 1}, "method": "One abrupt interface between two stoichiometric slabs in vacuum, at 0 K, with the film strained to the substrate. Indices are on the axes of each space group's standard setting. Each crystal was relaxed beforehand in r²SCAN+rVV10 in VASP. The learned potential PET-MAD ranked its faces and endings, and with D3 chose the arrangement, and but for magnetic metals and some other magnets set the film's thinning and inner displacements and each slab's far face, which DFT holds as they are. r²SCAN+rVV10 in our DFT code (PAW, 480 eV, dipole correction) relaxed up to 6 Å on each side of the interface, and the same atoms of each slab alone, for up to three pairs of endings. The values are those of the pair with the highest work of separation less the cost of its two cuts, which is the potential's less what the bare slabs gain in DFT.", "check_against_measurements": {"summary": "The works were compared with published values for 30 pairs. The 6 pairs of solid elements, whose values rest on estimated surface energies, were 0.27 J/m² off (root mean square), but the 24 of a metal on a carbide, nitride or boride, mostly measured as liquid drops and then raised by 28% (the median by which the solid metals' calculated surface energies exceed their liquids' measured surface tensions), were 1.3 J/m² too high on average, and their differences hardly beat predicting none (1.15 against 1.26 J/m²). The work functions of 41 faces, nearly all of elements, were 0.31 eV off, and 0.11 eV too low on average. Works between other compounds, and the distance, are unchecked. About a fifth of the library was added after this comparison: most of its magnets, ordered alloys and semimetals, every crystal of over 24 atoms, and those with Pr, Nd or a noble gas.", "properties": {"work of separation": {"bar": "missed, with an error in a change of 1.18 J/m², against a bar of 0.45 and 1.44 for predicting no change", "least_change_taken_as_resolved": "1.45 J/m²"}, "contact potential": {"bar": "missed, with an error in a change of 0.41 eV, against a bar of 0.30 and 0.82 for predicting no change", "least_change_taken_as_resolved": "0.45 eV"}}}, "warnings": ["Only those faces of Pt₃Ge₂ that have small cells were tried, so it may have one of lower energy.", "Nothing tests how far the two crystals would react in time, or whether this interface could be grown. Other faces, endings or oxygen contents can give very different values."], "substrate": {"formula": "Pt3Ge2", "space_group": "Pnma", "lattice_lengths_A": [12.284, 7.568, 6.879], "face": "(100)", "cells_in_the_ending": 1, "outer_planes_before_relaxing": "Pt₄, Ge₄ at 1.1 Å, Pt₄ at 2.2 Å", "on_the_relaxed_bare_face": "each element's outermost atom lies at a depth of 0.0 Å for Pt and 0.6 Å for Ge", "bare_work_function_eV": 5.07}, "film": {"formula": "Ti4O5", "space_group": "I4/m", "lattice_lengths_A": [6.59, 6.59, 4.143], "face": "(101)", "cells_in_the_ending": 1, "outer_planes_before_relaxing": "Ti, TiO at 0.5 Å, O at 1.0 Å, TiO at 1.5 Å", "on_the_relaxed_bare_face": "each element's outermost atom lies at a depth of 0.0 Å for O and 0.1 Å for Ti", "note": "The lattice lengths are the unstrained crystal's, and the bare levels the strained film's.", "bare_work_function_eV": 3.32}, "fit": "2 cells of Ti₄O₅(101) on 1 of Pt₃Ge₂(100), with [010] along [001], in 52.1 Å² and 112 atoms; the film is strained by +4.4% and −2.8% in the plane and −0.3% along its normal", "values": {"work_of_separation_J_per_m2": 3.71, "shortest_distance_across_A": 2.59, "contact_potential_eV": -1.75}, "standard_errors": {"work_of_separation_J_per_m2": 0.06, "contact_potential_eV": 0.01, "shortest_distance_across_A": 0.07}, "definitions": {"work_of_separation_J_per_m2": "The energy to part the interface into two relaxed slabs, with the film still strained.", "shortest_distance_across_A": "The shortest distance between an atom of the substrate and one of the film.", "contact_potential_eV": "The film's work function less the substrate's, on the bare faces that join.", "standard_errors": "Rough allowances for tied endings, a field in a slab, charge in r²SCAN's bands or a semimetal's gap on the k-mesh. They aren't statistical, and leave out the method's own error."}, "search": ["the learned potential PET-MAD, with D3's dispersion, relaxed 96 placings of 6 pairs of endings, and has a work of separation of 3.97 J/m² for this one", "Pt₃Ge₂ ends, before relaxing and in one cell of its face, in Pt₄, Ge₄ at 1.1 Å, Pt₄ at 2.2 Å", "Ti₄O₅ ends, before relaxing and in one cell of its face, in Ti, TiO at 0.5 Å, O at 1.0 Å, TiO at 1.5 Å"], "other_endings": ["in the same DFT with Pt₃Ge₂ ending in Pt₂, Ge₄ at 0.4 Å, Pt₂ at 0.8 Å, Pt₄ at 2.4 Å, which ranks 0.10 J/m² behind: contact potential −1.73 eV and work of separation 3.59 J/m², with a bare work function of 5.06 eV for Pt₃Ge₂ and Ti–Pt nearest across (its joined cell's furthest atom, of Pt, moved 0.98 Å)", "in the same DFT with Ti₄O₅ ending in O, Ti at 0.4 Å, TiO at 0.9 Å, O at 1.4 Å, which ranks 1.15 J/m² behind: contact potential −1.96 eV and work of separation 2.46 J/m², with a bare work function of 3.10 eV for Ti₄O₅ and Ti–Pt nearest across (its joined cell's furthest atom, of Ti, moved 0.55 Å)", "another pair of endings ties with the first, in this ranking or in the potential's alone, so its values could have come first"], "bonding": "shortest distance across 2.59 Å (Ti–Pt, the film's atom first); contacts within 1.17 times their covalent radii and 0.7 Å of both atoms' shortest: Ti–Pt 25.0 per nm² at 2.59–3.25 Å, Ti–Ge 7.7 per nm² at 2.82–3.23 Å", "structure": {"cell_A": [[6.879, 0.0, 0.0], [0.0, 7.568, 0.0], [0.0, 0.0, 40.32]], "symbols": "Pt Pt Ge Ge Ge Ge Pt Pt Pt Pt Pt Pt Ge Ge Ge Ge Pt Pt Pt Pt Pt Pt Ge Ge Ge Ge Pt Pt Pt Pt Pt Pt Ge Ge Ge Ge Pt Pt Pt Pt O O Ti O Ti O Ti O Ti O O Ti O Ti O Ti O Ti O O Ti O Ti O Ti O Ti O O Ti O Ti O Ti O Ti O O Ti O Ti O Ti O Ti O O Ti O Ti O Ti O Ti O O Ti O Ti O Ti O Ti O O Ti O Ti O Ti O Ti", "substrate_atoms": 40, "positions_from_the_learned_potential_A": [[5.72, 1.89, 7.42], [2.88, 1.89, 7.42], [0.86, 3.5, 7.71], [0.86, 0.27, 7.7], [4.29, 4.02, 7.81], [4.3, 7.33, 7.82], [6.3, 5.67, 8.06], [2.31, 5.67, 8.08], [6.03, 0.4, 9.7], [6.02, 3.38, 9.7], [2.56, 0.42, 9.71], [2.56, 3.36, 9.72], [6.03, 5.67, 10.64], [2.57, 5.68, 10.67], [4.31, 1.89, 10.87], [0.83, 1.89, 10.91], [4.31, 7.11, 11.9], [4.31, 4.24, 11.9], [0.84, 7.12, 11.92], [0.85, 4.23, 11.92], [4.51, 1.88, 13.42], [0.71, 1.91, 13.45], [2.59, 3.6, 13.88], [2.59, 0.15, 13.74], [6.03, 3.98, 13.83], [6.04, 7.43, 13.94], [4.19, 5.7, 14.3], [1.1, 5.64, 14.32], [4.03, 0.46, 15.86], [4.35, 3.33, 15.78], [0.97, 0.43, 15.77], [0.63, 3.3, 15.9], [4.38, 5.69, 16.79], [0.84, 5.61, 16.83], [5.92, 1.76, 17.03], [2.5, 2.03, 17.07], [6.07, 7.1, 17.88], [5.7, 3.81, 18.33], [2.29, 7.32, 18.23], [2.65, 4.4, 17.95], [2.27, 0.55, 32.9], [4.77, 1.57, 32.17], [2.76, 2.08, 31.85], [4.2, 6.39, 31.73], [2.3, 6.86, 31.69], [3.57, 3.68, 31.04], [5.05, 0.36, 30.66], [2.88, 0.82, 30.35], [0.89, 1.44, 30.03], [5.77, 2.05, 29.67], [4.82, 6.91, 28.9], [2.74, 7.48, 28.47], [0.7, 0.42, 28.27], [5.53, 1.04, 27.88], [3.62, 1.49, 27.56], [1.71, 1.93, 27.22], [3.06, 6.31, 26.83], [4.46, 3.08, 26.62], [5.8, 7.44, 26.2], [1.44, 0.96, 25.42], [6.23, 1.55, 25.0], [4.2, 2.07, 24.81], [2.14, 2.65, 24.4], [3.68, 6.89, 24.05], [1.78, 7.36, 23.75], [6.57, 0.41, 23.38], [4.51, 0.92, 23.1], [2.47, 1.49, 22.71], [4.99, 2.59, 21.93], [2.94, 3.3, 21.61], [4.42, 7.53, 21.17], [2.34, 0.4, 20.85], [3.71, 4.81, 20.8], [5.16, 1.6, 20.02], [3.05, 2.09, 20.13], [4.34, 6.19, 19.6], [5.71, 4.33, 32.9], [1.34, 5.36, 32.17], [6.2, 5.86, 31.85], [0.76, 2.6, 31.73], [5.74, 3.08, 31.69], [0.13, 7.46, 31.04], [1.62, 4.15, 30.66], [6.32, 4.61, 30.35], [4.33, 5.23, 30.03], [2.33, 5.83, 29.67], [1.38, 3.13, 28.9], [6.18, 3.7, 28.47], [4.14, 4.21, 28.27], [2.09, 4.82, 27.88], [0.18, 5.28, 27.56], [5.15, 5.72, 27.22], [6.5, 2.53, 26.83], [1.02, 6.86, 26.62], [2.36, 3.66, 26.2], [4.88, 4.75, 25.42], [2.79, 5.33, 25.0], [0.77, 5.87, 24.81], [5.58, 6.44, 24.4], [0.24, 3.11, 24.06], [5.21, 3.57, 23.75], [3.13, 4.17, 23.39], [1.07, 4.7, 23.12], [5.92, 5.28, 22.75], [1.53, 6.41, 21.95], [6.41, 7.16, 21.6], [0.98, 3.69, 21.19], [5.86, 4.12, 20.91], [0.28, 1.06, 20.63], [1.6, 5.39, 20.1], [6.46, 5.85, 20.22], [1.05, 2.43, 19.44]], "relaxed_positions_A": [[5.72, 1.89, 7.42], [2.88, 1.89, 7.42], [0.86, 3.5, 7.71], [0.86, 0.27, 7.7], [4.29, 4.02, 7.81], [4.3, 7.33, 7.82], [6.3, 5.67, 8.06], [2.31, 5.67, 8.08], [6.03, 0.4, 9.7], [6.02, 3.38, 9.7], [2.56, 0.42, 9.71], [2.56, 3.36, 9.72], [6.03, 5.67, 10.64], [2.57, 5.68, 10.67], [4.31, 1.89, 10.87], [0.83, 1.89, 10.91], [4.31, 7.11, 11.9], [4.31, 4.24, 11.9], [0.84, 7.12, 11.92], [0.85, 4.23, 11.92], [4.54, 1.88, 13.4], [0.69, 1.9, 13.44], [2.58, 3.59, 13.89], [2.59, 0.14, 13.74], [6.03, 3.98, 13.85], [6.03, 7.42, 14.01], [4.17, 5.68, 14.28], [1.09, 5.64, 14.33], [4.01, 0.45, 15.83], [4.35, 3.31, 15.78], [0.98, 0.42, 15.79], [0.59, 3.29, 15.89], [4.31, 5.68, 16.76], [0.82, 5.57, 16.86], [5.91, 1.78, 17.07], [2.5, 2.0, 17.08], [6.01, 7.06, 17.78], [5.69, 3.86, 18.36], [2.27, 7.26, 18.28], [2.64, 4.36, 17.96], [2.28, 0.55, 32.92], [4.79, 1.57, 32.19], [2.78, 2.08, 31.87], [4.21, 6.39, 31.75], [2.32, 6.86, 31.71], [3.58, 3.67, 31.06], [5.07, 0.36, 30.68], [2.89, 0.82, 30.37], [0.9, 1.44, 30.05], [5.79, 2.04, 29.69], [4.83, 6.91, 28.92], [2.75, 7.48, 28.49], [0.71, 0.42, 28.29], [5.54, 1.04, 27.9], [3.64, 1.49, 27.58], [1.72, 1.93, 27.24], [3.07, 6.31, 26.85], [4.47, 3.07, 26.64], [5.82, 7.44, 26.22], [1.45, 0.96, 25.44], [6.24, 1.55, 25.02], [4.21, 2.08, 24.81], [2.15, 2.61, 24.46], [3.68, 6.88, 24.04], [1.77, 7.39, 23.75], [6.52, 0.4, 23.39], [4.45, 0.93, 23.09], [2.45, 1.52, 22.72], [4.95, 2.61, 21.98], [2.93, 3.33, 21.58], [4.39, 7.54, 21.18], [2.28, 0.44, 20.87], [3.7, 4.88, 20.83], [5.19, 1.62, 20.02], [3.08, 2.09, 20.13], [4.37, 6.2, 19.58], [5.72, 4.33, 32.92], [1.35, 5.35, 32.19], [6.22, 5.86, 31.87], [0.77, 2.6, 31.75], [5.76, 3.08, 31.71], [0.14, 7.46, 31.06], [1.63, 4.14, 30.68], [6.33, 4.61, 30.37], [4.34, 5.23, 30.05], [2.35, 5.83, 29.69], [1.39, 3.12, 28.92], [6.19, 3.7, 28.49], [4.15, 4.2, 28.29], [2.1, 4.82, 27.9], [0.2, 5.27, 27.58], [5.16, 5.72, 27.24], [6.51, 2.52, 26.85], [1.03, 6.86, 26.64], [2.38, 3.66, 26.22], [4.89, 4.75, 25.44], [2.8, 5.33, 25.02], [0.78, 5.87, 24.81], [5.58, 6.41, 24.44], [0.25, 3.11, 24.06], [5.21, 3.59, 23.76], [3.06, 4.15, 23.41], [1.01, 4.72, 23.09], [5.9, 5.31, 22.76], [1.51, 6.42, 21.98], [6.4, 7.18, 21.57], [0.91, 3.67, 21.24], [5.81, 4.14, 20.93], [0.25, 1.09, 20.6], [1.67, 5.34, 20.17], [6.49, 5.86, 20.25], [1.08, 2.47, 19.47]], "largest_force_eV_per_A": 0.064}, "run_times": ["structure search with the learned potential PET-MAD and D3 (112 atoms): 486 s on 16 vCPUs (AMD EPYC).", "r²SCAN+rVV10 relaxation of a slab in our DFT code, 7 runs (40 to 112 atoms): 43 to 949 s each on 16 vCPUs (AMD EPYC, Intel Xeon).", "r²SCAN+rVV10 single point of a slab in our DFT code, 7 runs (40 to 112 atoms): 40 to 469 s each on 16 vCPUs (AMD EPYC, Intel Xeon)."]}